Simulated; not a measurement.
{"formula": "AcSF", "space_group": "P4/nmm", "property": "point defect", "of": {"defect": "Br on S's site"}, "method": {"name": "HSE06 supercell at one k-point, with the atoms held where r²SCAN left them after a search in PBEsol, and corrected for its size", "program": "VASP 6.6.1, with our DFT code for the band gap and the permittivities, and pydefect 0.10.1 for the correction", "known_error": "Twenty donors' levels were 0.13 eV from measured ones on average, but the eight deeper than 0.1 eV were 0.3 off and the worst 1.2."}, "notes": ["Charges from +1 to −1 were calculated, in a supercell of 48 atoms whose images lie 11.0 Å apart. There, at one mean-value k-point, away from Γ, VASP relaxed ten defect structures with PBEsol, and then, with r²SCAN, the best at each charge that the defect held. A relaxation stops, often at its first step in the second functional, once it is predicted to gain under 4 meV more in the first or 8 meV in the second, and that gain is counted. One that runs out of steps may have up to 50 meV left. The size correction (after Kumagai and Oba) uses a static permittivity of 15.4 to 15.9 by axis.", "Only the nearest neighbours are listed, so longer bonds may be left out.", "The remaining notes are on the crystal's structure and ground state.", "The gap in r²SCAN is typically 20 to 30% too narrow, by our tests."], "caution": "Some of these results are doubtful; see the notes after them.", "structure": {"origin_choice": 2, "cell": {"a": 4.218, "c": 7.1}, "sites": [["Ac", "2c", 0.25, 0.25, 0.2299], ["S", "2c", 0.25, 0.25, 0.6566], ["F", "2a", 0.75, 0.25, 0]], "relaxed_in": "r²SCAN", "starting_structure": "a guess, made by putting other elements into another crystal's structure, and relaxing or resizing it with learned potentials"}, "values": {"host_band_gap_eV": 2.92, "stable_charges": [1, 0], "transition_levels": [{"charges": "+1/0", "above_valence_band_eV": 2.89, "below_conduction_band_eV": 0.02, "kind": "shallow donor"}]}, "ground_state": {"method": "r²SCAN", "program": "our DFT code", "energy_above_hull_meV_per_atom": 0, "magnetic_order": "none"}, "notes_on_the_results": {"notes": ["VASP then ran HSE06 on two of the defect's structures and on the perfect cell, with the atoms held. Those are the states that were stable in r²SCAN or might become so, and the hybrid hasn't tested any other charge. The valence-band top is the perfect cell's highest level, moved by r²SCAN's step from its k-point to the true top, and the gap of 2.9 eV is HSE06's by our DFT code. These values leave out spin–orbit coupling, which narrows the ground state's gap by 0.07 eV.", "As the Fermi level rises through the gap, the defect's charge goes from +1 to 0. (+1/0) is shallow: no deeper state of its electron was found, and a hydrogen-like model with a calculated band mass of 0.43 free-electron masses binds it by roughly 0.024 eV. No negative state was found to be stable in the gap.", "Counting from the valence-band top, the study from r²SCAN's energies, in the same gap, has (+1/0) shallow, about 0.024 eV from the conduction-band bottom by a hydrogen-like model.", "At a charge of +1, it has 5 Ac at 3.16 to 3.22 Å, 4 F at 3.21 Å and 4 S at 3.64 Å, where S had 5 Ac at 3.03 to 3.09 Å, 4 F at 3.22 Å and 4 S at 3.72 Å.", "In HSE06 some of the charge is in a band at a charge of 0, so that state is left out.", "At a charge of −1 the extra electrons spread widely from each of the search's usual starting structures that settled in PBEsol, whose conduction band lies too low. So four distorted starting structures were relaxed again at a k-point where that band lies 0.68 eV higher. None gave a settled structure with those electrons localised in the gap. A DX centre isn't ruled out.", "These further numbers aren't settled. A state at a charge of 0 isn't counted, since some of the charge is in a band. If it is counted, then by HSE06's own states, at +1 and 0, (+1/0) lies 0.38 eV inside the conduction band. The energy of so spread an electron depends on the cell. At its one k-point, the perfect crystal's lowest empty level lies 0.67 eV above the conduction-band bottom, and the electron gains up to 0.13 eV by exchange with itself.", "A shallow level's depth isn't the hybrid's own, since the model takes its mass and permittivity from the study in r²SCAN. HSE06 often makes so wide a gap too narrow, by a few tenths of an eV or, in the widest, by over 2 eV, so levels may lie further from one edge or both than is given, and one just inside the true gap may be missed."]}, "run_times": {"this_property": ["Our DFT code, r²SCAN single point (6 atoms, 64 k-points): 4 s on 4 vCPUs (Intel Xeon).", "Our DFT code, HSE06 single point with band energies (6 atoms, 64 k-points, bands at 1 k-point): 24 s on 16 vCPUs (AMD EPYC).", "Our DFT code, r²SCAN single point with band energies (6 atoms, 144 k-points, bands at 4 k-points): 7 s on 4 vCPUs (Intel Xeon).", "Our DFT code, r²SCAN DFPT Γ-point phonons, permittivity and Born charges with their ground state (6 atoms, 128 k-points, 128-point k-mesh for the field's response in a reduced basis, 864-point k-mesh for the sum of the electric susceptibility): 65 s on 16 vCPUs (Intel Xeon).", "pydefect, finite-size charge corrections, 10 runs: 2 to 3 s each on 4 vCPUs, summing to 22 s.", "Its runs, timed or not, include those on the perfect crystal, and the semilocal search for the defect's structures."]}}